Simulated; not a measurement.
{"formula": "KAg11V4O16", "space_group": "Pbca", "property": "a calculation that gave no result", "of": "the gap in a hybrid made for molecules, with unscreened exchange at long range", "method": {"name": "a long-range corrected hybrid, starting from the crystal as relaxed in r²SCAN", "program": "The DFT code for the ground state", "settings": {"hybrid": "CAM-B3LYP"}, "in_general": "CAM-B3LYP (Yanai et al., 2004) and LC-ωPBE (Vydrov and Scuseria, 2006) lack a crystal's screening. Spin–orbit coupling and zero-point motion are left out. Allowing for those, in our tests CAM-B3LYP's gaps were 1 to 3 eV too wide in semiconductors and main-group oxides, and LC-ωPBE's 4 to 5, reaching 5 and 7 with partly filled d shells. CAM-B3LYP was within about 1 eV in alkali halides and alkaline-earth fluorides. The DFT code gives the levels and the moments. Our own scripts find the band edges, taking levels between the k-mesh's points from a like hybrid of shorter range."}, "notes": ["Its times may leave out other runs that it had begun."], "structure": {"cell": {"a": 10.421, "b": 16.594, "c": 10.612}, "sites": [["K", "4a", 0, 0, 0], ["Ag", "4b", 0, 0, 0.5], ["Ag", "8c", 0.0245, 0.1365, 0.276], ["Ag", "8c", 0.0307, 0.6348, 0.7913], ["Ag", "8c", 0.2106, 0.625, 0.9903], ["Ag", "8c", 0.2113, 0.1227, 0.4732], ["Ag", "8c", 0.2459, 0.2441, 0.7611], ["V", "8c", 0, 0.231, 0.9837], ["V", "8c", 0.2401, 0.003, 0.7346], ["O", "8c", 0.0825, 0.6667, 0.4237], ["O", "8c", 0.0804, 0.0005, 0.6851], ["O", "8c", 0.089, 0.2066, 0.5826], ["O", "8c", 0.1042, 0.1786, 0.8884], ["O", "8c", 0.106, 0.714, 0.1145], ["O", "8c", 0.181, 0.0797, 0.1761], ["O", "8c", 0.1869, 0.5876, 0.6762], ["O", "8c", 0.2429, 0.0032, 0.8969]], "relaxed_in": "r²SCAN", "starting_structure": "a measured one from the Crystallography Open Database"}, "notes_on_the_results": {"notes": ["For this cell, the quick way to the hybrid's levels needs more memory than its run had here, and the other way might outlast the hours that it's given."]}, "run_times": {"this_calculation": ["The DFT code, check of an input that wasn't run, unfinished: 29 s on 32 vCPUs (Intel Xeon)."]}}